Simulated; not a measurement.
{"formula": "Ca5Ag3", "space_group": "I4/mcm", "property": "relaxed structure and formation energy", "method": {"name": "r²SCAN", "program": "dft", "known_error": "On alloys and other crystals with few anions or none in our tests, it missed measured formation enthalpies by 0.05 eV per atom and volumes by 1.5% on average. Its competing phases and elements may have used one too. Put on one zero, their energies agreed within 0.13 meV per atom in nine of ten, but about one magnetic run in fifty ended in another state."}, "notes": ["A learned potential took the relaxation's first steps, and DFT finished it. No distortion of lower symmetry was looked for, except any that an order of spins or orbitals brings, so the crystal may be unstable against one.", "The hull is built from a list of measured and predicted phases of these elements, in the same method. Most of those were relaxed by a learned potential and then loosely by DFT, which in a few left the potential's cell as it was.", "In our tests the cohesive energies of 22 transition metals missed by 0.4 eV per atom on average, and a compound carries its elements' errors in proportion.", "The states at the Fermi level are averaged over about 0.1 eV.", "A label such as Ca1 counts that element's sites, in the structure's order.", "The formation energy is relative to fcc Ca and fcc Ag.", "Our list of phases has no other structure of this formula, so none was compared."], "values": {"formation_energy_eV_per_atom": -0.258, "energy_above_hull_meV_per_atom": 0, "cohesive_energy_eV_per_atom": 2.64, "band_gap_eV": 0.0, "states_at_fermi_level_per_eV_per_atom": 0.64, "unenhanced_sommerfeld_coefficient_mJ_per_K2_per_mol_of_atoms": 1.51, "density_g_per_cm3": 3.68, "volume_Å3_per_atom": 29.57, "magnetic_order": "none", "dimensions_of_bonding": 3, "is_polar": false, "nearest_neighbours_Å": {"Ag–Ag": 2.81, "Ca–Ag": 3.14}, "neighbours": {"Ca1": "6 Ag (4 at 3.14 and 2 at 3.74 Å) and 8 Ca at 3.67 Å", "Ca2": "5 Ag (1 at 3.18, 2 at 3.21 and 2 at 3.35 Å) and 4 Ca (1 at 3.63, 2 at 3.67 and 1 at 3.81 Å)", "Ag1": "10 Ca (8 at 3.35 and 2 at 3.74 Å)", "Ag2": "1 Ag at 2.81 Å and 8 Ca (2 at 3.14, 2 at 3.18 and 4 at 3.21 Å)"}, "lowest_mixture_of_other_formulas": [{"formula": "Ca3Ag2", "space_group": "R-3", "share_of_atoms": 0.833, "formation_energy_eV_per_atom": -0.267, "structure_is_by_analogy": true}, {"formula": "Ca3Ag", "space_group": "Pnma", "share_of_atoms": 0.167, "formation_energy_eV_per_atom": -0.178, "structure_is_by_analogy": true}], "energy_above_that_mixture_meV_per_atom": -5}, "measured": ["Measured at an unlisted temperature: a = 8.039 Å and c = 15.011 Å (Rand and Calvert, Canadian Journal of Chemistry, 1962; COD 1509954). The relaxed volume is 2.5% smaller. In the measured cell, the relaxed fractional coordinates put every atom within 0.10 Å of its measured place.", "Measured: volume 30.32 Å³/atom (diffraction)."], "structure": {"cell": {"a": 7.951, "c": 14.966}, "sites": [["Ca", "4c", 0, 0, 0], ["Ca", "16l", 0.1692, 0.6692, 0.1451], ["Ag", "4a", 0, 0, 0.25], ["Ag", "8h", 0.3752, 0.8752, 0]], "relaxed_in": "r²SCAN", "before_relaxation": {"source": "a measured one from the Crystallography Open Database", "space_group": "I4/mcm", "cell": {"a": 8.039, "c": 15.011}, "sites": [["Ca", "4c", 0, 0, 0], ["Ca", "16l", 0.164, 0.664, 0.15], ["Ag", "4a", 0, 0, 0.25], ["Ag", "8h", 0.378, 0.878, 0]]}}, "notes_on_the_results": {"notes": ["The relaxed crystal is itself among the listed phases, one from the Materials Project, and the Materials Project or the COD lists a sample in its space group.", "No lower state came from starting with parallel or opposed spins."]}, "run_times": {"relaxation_and_ground_state": ["r²SCAN single point, 12 runs: from 11 s (16 atoms, 75 k-points, light settings) to 2.3 min (32 atoms, 64 k-points, spin-polarised, light settings) on 4 vCPUs, summing to 9.4 min.", "r²SCAN relaxation (16 atoms, 5×5×5 k-mesh, 4 steps): 35 s on 4 vCPUs (Intel Xeon 6975P-C).", "r²SCAN single point with band energies (16 atoms, 5×5×5 k-mesh, bands at 61 k-points): 28 s on 4 vCPUs (AMD EPYC 9R45).", "Together these used 42 vCPU-minutes."]}}